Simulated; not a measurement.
{"formula": "Y2Mn5B4", "space_group": "Fmmm", "property": "a calculation that gave no result", "of": {"calculation": "magnetocrystalline anisotropy", "settings": {"functional": "r2SCAN", "self-consistent": false}}, "method": {"name": "magnetocrystalline anisotropy, for the crystal as relaxed in r²SCAN", "program": "dft"}, "notes": ["The remaining notes are on the crystal's structure and ground state.", "r²SCAN can give a metal moments that are too large, or that the real one lacks, and can choose the wrong order."], "structure": {"cell": {"a": 5.199, "b": 9.719, "c": 10.984}, "sites": [["Y", "8i", 0, 0, 0.351], ["Mn", "4a", 0, 0, 0], ["Mn", "8e", 0.25, 0.25, 0], ["Mn", "8f", 0.25, 0.25, 0.25], ["B", "16m", 0, 0.156, 0.1352]], "relaxed_in": "r²SCAN", "starting_structure": "a calculated one from the Open Quantum Materials Database"}, "ground_state": {"method": "r²SCAN", "program": "dft", "energy_above_hull_meV_per_atom": 89, "magnetic_order": "ferromagnetic"}, "notes_on_the_results": {"notes": ["The anisotropy is not settled, since the spins' response to spin–orbit coupling comes out unstable. An unstable response may be the method's fault, or the calculated collinear order may be no minimum."]}, "run_times": {"this_calculation": ["r²SCAN single point with force-theorem magnetic anisotropy, stopped by an error, 3 runs (11 atoms, 7×7×7 k-mesh, spin-polarised): 33 to 67 s each on 16 vCPUs (Intel Xeon), summing to 2.3 min."]}}